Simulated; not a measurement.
{"formula": "Ca3MgGa3", "space_group": "Cmcm", "property": "Bader charges", "method": {"name": "r²SCAN, with Bader's analysis of the density", "program": "our DFT code", "known_error": "In our tests on over 100 crystals, our DFT code's and VASP's mean charges of an element differed by 0.01 e in the median, and by about 0.3 e at most, in perchlorates, where our DFT code's match a calculation with all the electrons."}, "notes": ["Sites are numbered by element in the order of the structure's list, and are given only where an element's atoms differ by 0.05 e or more.", "A Bader charge is not an oxidation state: in a salt it's usually smaller, and in an alloy it also counts how the atoms share the space.", "Our own script averages the atoms' charges, and gives any maximum of the density on a bond between two like atoms of a non-metal or metalloid to those atoms.", "Electrons between the atoms, as in an electride, count as an atom's unless the density has a maximum there."], "values": {"mean_charges_e": {"Ca": 1.34, "Mg": 1.18, "Ga": -1.73}, "charges_of_unlike_sites_e": {"Ga1": -1.38, "Ga2": -1.9}, "mean_basin_volumes_Å3": {"Ca": 16.2, "Mg": 12.2, "Ga": 39.5}}, "structure": {"cell": {"a": 4.521, "b": 11.071, "c": 14.325}, "sites": [["Ca", "4c", 0, 0.0068, 0.25], ["Ca", "8f", 0, 0.2879, 0.107], ["Mg", "4a", 0, 0, 0], ["Ga", "4c", 0, 0.7135, 0.25], ["Ga", "8f", 0, 0.4172, 0.5979]], "relaxed_in": "r²SCAN", "starting_structure": "a calculated one from the Alexandria database"}, "ground_state": {"method": "r²SCAN", "program": "our DFT code", "energy_above_hull_meV_per_atom": 40, "magnetic_order": "none"}, "run_times": {"this_property": ["Our DFT code, r²SCAN single point with Bader charges (14 atoms, 288 k-points): 27 s on 16 vCPUs (Intel Xeon)."]}}